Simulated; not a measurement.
{"formula": "LiOsF6", "space_group": "R-3", "property": "Bader charges", "method": {"name": "r²SCAN, with Bader's analysis of the density", "program": "our DFT code", "known_error": "In our tests on over 100 crystals, our DFT code's and VASP's mean charges of an element differed by 0.01 e in the median, and by about 0.3 e at most, in perchlorates, where our DFT code's match a calculation with all the electrons."}, "notes": ["A Bader charge is not an oxidation state: in a salt it's usually smaller, and in an alloy it also counts how the atoms share the space.", "Our own script averages the atoms' charges, and gives any maximum of the density on a bond between two like atoms of a non-metal or metalloid to those atoms.", "The values leave out spin–orbit coupling.", "The remaining notes are on the crystal's structure and ground state.", "With spin–orbit coupling a gap in r²SCAN is usually too narrow, so it needn't be nearer the real one than the gap without.", "The magnetic orders were compared without spin–orbit coupling, which is strong on Os, and can change which is lowest.", "r²SCAN can choose the wrong magnetic order, or give one to a crystal that really has none."], "caution": "The crystal's structure or ground state is in some doubt; see the notes after the results.", "structure": {"cell": {"a": 5.052, "c": 13.583}, "sites": [["Li", "3a", 0, 0, 0], ["Os", "3b", 0, 0, 0.5], ["F", "18f", 0.0117, 0.3822, 0.2471]], "relaxed_in": "r²SCAN", "starting_structure": "a calculated one from the Materials Project"}, "values": {"mean_charges_e": {"Li": 0.93, "Os": 2.79, "F": -0.62}, "mean_basin_volumes_Å3": {"Li": 3.0, "Os": 10.4, "F": 14.4}}, "ground_state": {"method": "r²SCAN", "program": "our DFT code", "energy_above_hull_meV_per_atom": 0, "magnetic_order": "antiferromagnetic"}, "notes_on_the_results": {"notes": ["The remaining notes are on the crystal's structure and ground state.", "Without a U, the gap in r²SCAN of a compound with moments on an open d shell can be several times too narrow."]}, "run_times": {"this_property": ["Our DFT code, r²SCAN single point with Bader charges (16 atoms, 216 k-points, spin-polarised): 24 s on 16 vCPUs (AMD EPYC)."]}}